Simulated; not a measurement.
{"formula": "Ti5Ga3S", "space_group": "P6_3/mcm", "property": "magnetic moments under pressure", "method": {"name": "r²SCAN, from cells of slightly less and more volume with the shape and atoms relaxed, at 0 K", "program": "dft", "known_error": "In our tests of r²SCAN on three strongly magnetic metals, the net moment's fall with pressure was within 12% of the measured one in two of them, but three times too small in YFe₂, and in 29 crystals whose d ln m/d ln V was 1 or more, another meta-GGA found no magnetic order in half, and typically differed by a factor of two in the rest."}, "caution": "The crystal's structure or ground state is in some doubt; see the notes after the results.", "values": {"log_moment_slope_with_log_volume": 2.37, "hydrostatic_bulk_modulus_GPa": 129}, "structure": {"cell": {"a": 7.682, "c": 5.558}, "sites": [["Ti", "4d", "1/3", "2/3", 0], ["Ti", "6g", 0.2536, 0, 0.25], ["Ga", "6g", 0.5994, 0, 0.25], ["S", "2b", 0, 0, 0]], "relaxed_in": "r²SCAN", "starting_structure": "a guess, made by putting other elements into another crystal's structure, and relaxing or resizing it with learned potentials"}, "ground_state": {"method": "r²SCAN", "program": "dft", "energy_above_hull_meV_per_atom": 8, "magnetic_order": "antiferromagnetic"}, "notes_on_the_results": {"notes": ["With 2% less and more volume (steps of 0.02 in ln V), and the shape and atoms relaxed, in the same magnetic order, the pressure changes by +2.68 and −2.46 GPa, which is a bulk modulus of 129 GPa. Each 1% of volume changes a by 0.30% and c by 0.39%.", "The integral of the spin density's size, which is 0.15 μB per atom, changes by −4.55% when squeezed and by +4.93% when stretched, so d ln m/d ln V is 2.37.", "The remaining notes are on the crystal's structure and ground state.", "DFT often gives a metal weak moments that the real one lacks, so this one's may not be real."]}, "run_times": {"this_property": ["r²SCAN relaxation in a fixed cell, 6 runs (36 atoms, 168 k-points, spin-polarised): from 40 s (2 steps) to 3.1 min (4 steps) on 16 vCPUs, summing to 12 min."]}}